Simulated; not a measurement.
{"formula": "K3Tb3PaS8", "space_group": "R-3m", "property": "relaxed structure and formation energy", "method": {"name": "r²SCAN+rVV10", "program": "our DFT code", "known_error": "On compounds of Pa to Cm in our tests, with or without rVV10, it missed over 50 measured formation enthalpies by 0.07 to 0.08 eV per atom and 147 volumes by 2.2% on average. Its competing phases and elements may have used any of our builds. Put on one zero, their energies agreed within 0.13 meV per atom in nine of ten, but about one magnetic run in fifty ended in another state."}, "notes": ["A learned potential took the relaxation's first steps, and DFT finished it. No distortion of lower symmetry was looked for, except any that an order of spins or orbitals brings, so the crystal may be unstable against one.", "The values with spin–orbit coupling rest on a further run, with no atom moved and the spins started along c. All the others leave it out. With Pa to Cm we haven't tested the coupling's effect on the formation energy against measurement, and it can differ much between functionals and between programs.", "The hull is built from a list of measured and predicted phases of these elements, in the same method. Most of those were relaxed by a learned potential and then loosely by DFT, which in a few left the potential's cell as it was.", "A label such as S1 counts that element's sites, in the structure's order.", "Our list of phases has no other structure of this formula, so none was compared.", "Few compounds of Pa have been made, so a missing competing phase is likelier than usual.", "Tb is calculated as trivalent, with its 4f electrons held in the core, so their moment and levels are left out. Its PAW file is pslibrary's, regenerated with an added f projector that was set by agreement with VASP.", "Holding 4f in the core leaves false steps in formation energy from one lanthanide to the next. The energy above the hull mostly cancels these steps. A frozen 4f shell overstates the lanthanides' contraction. In our r²SCAN tests against measured cells, insulators' volumes were typically 2% too large with Pr or Nd and 1 to 2% too small with Dy to Tm, against 0.5% too large with Y, La or Lu.", "A partly filled 5f shell has several states in r²SCAN, and a calculation can end in one that is up to 0.1 eV per atom above the lowest, with another gap and another ranking of the magnetic orders.", "The moments on protactinium are the spins alone, without the orbital moment, which opposes the spin and is usually as large or larger. The real moments on protactinium, and their order, may be quite different, or they may vanish.", "Protactinium has no stable isotope, so this crystal is radioactive.", "In our tests on compounds of Th, Pa and U, spin–orbit coupling's change in the formation energy was up to 0.08 eV per atom more positive in VASP than in our DFT code.", "Its values with spin–orbit coupling are our DFT code's without it, plus the changes that VASP finds in r²SCAN, since our DFT code can't add it with our PAW files that hold 4f electrons in the core.", "r²SCAN+rVV10 can choose the wrong magnetic order, or give one to a crystal that really has none."], "caution": "Some of these results are doubtful; see the notes after them.", "values": {"formation_energy_eV_per_atom": -2.128, "energy_above_hull_meV_per_atom": 21, "band_gap_eV": 0.48, "gap_is_direct": true, "least_direct_gap_eV": 0.48, "density_g_per_cm3": 4.34, "volume_Å3_per_atom": 27.57, "magnetic_order_without_4f_moments": "ferromagnetic", "kind_of_order_is_decided_in_this_method": false, "net_moment_without_4f_moments_μB_per_formula_unit": 1.0, "formation_energy_with_spin_orbit_eV_per_atom": -2.116, "band_gap_with_spin_orbit_eV": 0.39, "dimensions_of_bonding": 3, "is_polar": false, "nearest_neighbours_Å": {"Pa–S": 2.74, "Tb–S": 2.76, "K–S": 3.19}, "neighbours": {"K": "6 S (2 at 3.19 and 4 at 3.20 Å) [KS₆ octahedron, angles 78 to 102°]", "Tb": "6 S at 2.76 Å [TbS₆ octahedron, angles 85 to 95°]", "Pa": "6 S at 2.74 Å [PaS₆ octahedron, angles 86 to 94°]", "S1": "3 Tb at 2.76 Å and 3 K at 3.19 Å", "S2": "1 Pa at 2.74 Å, 2 Tb at 2.76 Å and 2 K at 3.20 Å"}, "lowest_mixture_of_other_formulas": [{"formula": "KTbS2", "space_group": "R-3m", "share_of_atoms": 0.8, "formation_energy_eV_per_atom": -2.202, "structure_is_from": "the Materials Project"}, {"formula": "PaS2", "space_group": "P-62m", "share_of_atoms": 0.2, "formation_energy_eV_per_atom": -1.935, "structure_is_by_analogy": true}], "energy_above_that_mixture_meV_per_atom": 21}, "structure": {"cell": {"a": 8.063, "c": 22.035}, "sites": [["K", "9d", 0.5, 0, 0.5], ["Tb", "9e", 0.5, 0, 0], ["Pa", "3a", 0, 0, 0], ["S", "6c", 0, 0, 0.2656], ["S", "18h", 0.1654, 0.8346, 0.0669]], "relaxed_in": "r²SCAN+rVV10", "before_relaxation": {"source": "a calculated one from the Alexandria database", "space_group": "R-3m", "cell": {"a": 8.114, "c": 22.437}, "sites": [["K", "9d", 0.5, 0, 0.5], ["Tb", "9e", 0.5, 0, 0], ["Pa", "3a", 0, 0, 0], ["S", "6c", 0, 0, 0.2664], ["S", "18h", 0.1644, 0.8356, 0.0655]]}}, "notes_on_the_results": {"notes": ["Another state ties with parallel spins, which are shown by convention.", "Through its 6 S, Tb shares edges with 4 Tb and 2 Pa. Through its 6 S, Pa shares edges with 6 Tb. That count leaves out K.", "The formation energy is relative to bcc K, hcp Tb (taken without spin, though weak 5d moments would lower that metal by about 20 meV per atom in r²SCAN with 4f frozen), tetragonal Pa and orthorhombic S₈.", "The magnetic order is undecided, since the lowest states are too close to rank with confidence. The spins lie 8.1 Å or more apart and hardly couple, so they would be paramagnetic at all but the lowest temperatures.", "The gap depends on the order: in r²SCAN+rVV10 and on the same k-points, another state, with opposed spins and no net moment, has a gap that is 0.06 eV wider.", "The band gap is direct, at Γ. Both edges of the gap belong to the majority spin. r²SCAN puts the filled 5f levels of protactinium too high and the empty ones too low, so the real gap may be much wider than r²SCAN's.", "In VASP's r²SCAN, the gap with spin–orbit coupling is 0.49 eV, against 0.57 eV without it. Spin–orbit coupling changes the gap by at most a third, and on average narrows the direct gaps by under a third of the least one, so the bands are taken not to be inverted by it. Its band edges weren't searched for again with spin–orbit coupling, so its gap with that may be too wide."]}, "run_times": {"relaxation_and_ground_state": ["The learned potential PET-OMat, first guess at the structure, which DFT may not use (15 atoms): 9 s on 4 vCPUs (AMD EPYC).", "Our DFT code, r²SCAN+rVV10 single point, 4 runs (15 atoms): from 13 s (3×3×3 k-mesh, light settings) to 51 s (25 k-points, spin-polarised) on 4 vCPUs (Intel Xeon), summing to 1.7 min.", "Our DFT code, r²SCAN+rVV10 single point, 7 runs (spin-polarised): from 9 s (15 atoms, 4×4×4 k-mesh, light settings) to 79 s (30 atoms, 64 k-points) on 16 vCPUs (Intel Xeon), summing to 3.5 min.", "Our DFT code, r²SCAN+rVV10 relaxation (15 atoms, 4×4×4 k-mesh, spin-polarised, 4 steps): 18 s on 16 vCPUs (Intel Xeon).", "Our DFT code, r²SCAN+rVV10 single point with band energies, 2 runs (15 atoms, 128 k-points, spin-polarised): 15 s (bands at 50 k-points) and 20 s (bands at 3 k-points) on 16 vCPUs."]}}